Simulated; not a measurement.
{"material": "amorphous Si₈₇Mg₁₃ oxynitride with 80% N", "family": "silicate glasses and oxynitrides", "design": {"base": "Si", "second": "Mg", "second_percent": 13, "third": null, "third_percent": 0, "fourth": null, "fourth_percent": 0, "nitrogen": 80}, "nominal_atomic_percent": {"Mg": 5.57, "N": 45.75, "O": 11.44, "Si": 37.25}, "method": "One cell of this glass, which learned potentials quenched from the melt and DFT then relaxed. One cell's values scatter about the glass's. Springs kept the hot anions from pairing. So fast a quench leaves more disorder than a real glass has, and the composition may really crystallise or unmix. VASP then calculated the cells in r²SCAN+rVV10 at one k-point, without spin. A cell counts as relaxed if no force is over 0.15 eV/Å. A learned potential proposes how the ions follow a strain or a field, and directions in which it slides are pinned. That can leave one cell's modulus a fifth too high. The moduli are Voigt's averages, an upper bound. Neighbours are counted within 1.32 times the cation's usual distance to its three nearest anions, and their means are over the cations. The mean bond length averages each kind of bond's median. The formation energy is from the elements' crystals and molecules, whose runs had their own cutoff and k-meshes, with no correction. The electrons' responses are plain r²SCAN's. The spectrum is of independent electrons on a finer mesh, with the empty bands raised by HSE06's shift. Tauc's line is fitted where α is 30,000 to 200,000 per cm, and no gap is given where it ends well below the cells' lowest transitions. The index is at 633 nm, from ε∞ in a finite field, with that spectrum's dispersion.", "check_against_measurements": {"summary": "Against measurements on dense films and bulk glasses of oxides and oxynitrides, this method's mean error, and its root-mean-square error in a change, were: density 1% low and 5% (45 cases); Young's modulus 18% low and 21% (29 cases); index 1% high and 3% (34 cases); dielectric constant κ 3% low and 37% (76 cases); Tauc gap 13% low and 23% (31 cases, and 1 with no value). Over amorphous materials of all sorts, they were 1% high and 2% for 50 bond lengths, and 1% high and 13% for 53 coordination numbers. No formation energy or thermal conductivity was compared.", "properties": {"density": {"bar": "met", "least_change_taken_as_resolved": "12%"}, "Young's modulus": {"bar": "missed, with an error in a change of 21% (23% among films), against a bar of 11% and 64% for predicting no change", "least_change_taken_as_resolved": "26%"}, "refractive index": {"bar": "missed, with an error in a change of 4.1% among films, against a bar of 3.5% and 19% for predicting no change", "least_change_taken_as_resolved": "7%"}, "dielectric constant κ": {"bar": "missed, with an error in a change of 37% (45% among films), against a bar of 15% and 90% for predicting no change", "least_change_taken_as_resolved": "45%"}, "Tauc gap": {"bar": "missed, with an error in a change of 23%, against a bar of 9% and 39% for predicting no change", "least_change_taken_as_resolved": "26%"}, "mean bond length": {"bar": "missed, with an error in a change of 2.7% among films, against a bar of 2% and 22% for predicting no change", "least_change_taken_as_resolved": "4%"}, "mean coordination number": {"bar": "missed, with an error in a change of 13% (15% among films), against a bar of 10% and 69% for predicting no change", "least_change_taken_as_resolved": "17%"}}}, "atoms_in_the_cell": {"Mg": 6, "N": 46, "O": 11, "Si": 37}, "density_g_per_cm3": 2.983, "youngs_modulus_gpa": 228.887, "mean_coordination": 4.116, "mean_bond_length_angstrom": 1.798, "formation_energy_ev_per_atom": -1.439, "static_dielectric_constant": 8.262, "refractive_index": 1.944, "tauc_gap_ev": 5.08, "bulk_modulus_gpa": 148.665, "shear_modulus_gpa": 92.041, "electronic_dielectric_constant": 3.684, "hse06_gap_between_levels_at_gamma_ev": 4.657, "failures": [], "structure_from_the_learned_potential": {"cubic_cell_side_angstrom": 10.374, "positions_angstrom": {"Mg": [[0.576, 6.143, 4.779], [0.92, 7.667, 1.557], [9.827, 6.062, 10.236], [7.773, 4.135, 10.261], [4.297, 4.01, 5.496], [4.945, 5.351, 2.196]], "N": [[0.977, 9.469, 7.794], [3.584, 7.91, 3.627], [2.724, 1.512, 7.999], [6.723, 1.316, 0.924], [5.114, 5.634, 4.332], [4.705, 8.051, 5.844], [0.025, 8.055, 10.085], [2.747, 10.163, 5.687], [6.121, 4.14, 8.602], [0.99, 2.149, 6.002], [0.545, 0.615, 4.33], [4.3, 5.322, 7.065], [7.092, 7.801, 4.315], [10.346, 4.102, 2.509], [1.603, 4.304, 7.631], [5.54, 2.465, 6.014], [9.558, 1.259, 2.215], [4.441, 2.199, 9.987], [1.407, 5.759, 0.736], [1.177, 9.508, 2.192], [5.556, 7.196, 8.688], [8.978, 0.578, 6.55], [9.644, 4.321, 9.17], [5.922, 4.06, 0.951], [3.704, 9.219, 8.117], [7.955, 5.11, 4.124], [5.41, 9.58, 9.999], [2.15, 6.794, 8.504], [9.931, 6.691, 7.911], [5.22, 2.399, 3.108], [9.838, 6.869, 3.113], [5.283, 10.233, 4.543], [9.043, 2.637, 4.58], [5.519, 7.313, 1.424], [6.56, 9.318, 6.901], [1.492, 2.905, 0.126], [3.016, 4.151, 2.344], [2.4, 6.192, 5.565], [8.745, 9.85, 8.706], [9.67, 5.023, 6.158], [3.324, 2.17, 4.568], [7.065, 6.131, 6.551], [3.136, 7.869, 0.443], [6.652, 1.34, 8.378], [2.617, 0.158, 10.317], [0.19, 1.8, 8.426]], "O": [[3.824, 5.088, 9.962], [2.553, 1.519, 2.209], [7.845, 3.137, 2.35], [9.044, 9.428, 3.544], [7.822, 3.381, 6.759], [3.954, 9.771, 2.03], [8.894, 2.25, 10.368], [7.686, 7.742, 10.092], [8.466, 5.519, 1.165], [8.62, 9.797, 0.891], [9.36, 7.635, 5.57]], "Si": [[2.765, 1.768, 9.763], [3.847, 9.249, 4.772], [4.147, 8.14, 1.959], [8.503, 3.995, 5.409], [10.294, 2.825, 9.713], [5.774, 5.703, 7.769], [3.495, 2.657, 2.901], [5.047, 1.594, 4.679], [3.666, 9.269, 9.836], [7.616, 0.11, 7.574], [6.066, 7.904, 10.279], [6.699, 6.126, 4.763], [2.464, 0.01, 1.647], [9.341, 2.757, 2.917], [5.785, 0.948, 9.894], [6.215, 8.945, 5.256], [8.411, 1.018, 0.996], [8.798, 6.511, 6.63], [6.44, 2.779, 7.398], [2.667, 5.679, 7.211], [10.05, 0.236, 7.915], [4.961, 3.877, 9.952], [10.366, 4.956, 7.781], [6.344, 2.705, 1.88], [10.31, 10.291, 2.955], [3.888, 6.715, 4.904], [0.733, 7.859, 8.522], [9.894, 1.452, 5.419], [1.984, 1.198, 5.007], [8.814, 7.929, 4.015], [1.471, 2.571, 7.514], [5.143, 8.468, 7.559], [2.684, 6.31, 10.101], [9.075, 5.402, 2.648], [2.53, 10.196, 7.402], [8.904, 8.819, 10.024], [1.544, 4.204, 1.461]]}}, "structure_relaxed_by_dft": {"cubic_cell_side_angstrom": 10.373, "positions_angstrom": {"Mg": [[0.563, 6.184, 4.789], [0.916, 7.655, 1.572], [9.838, 6.061, 10.241], [7.777, 4.139, 10.263], [4.312, 4.007, 5.493], [4.943, 5.353, 2.204]], "N": [[0.979, 9.472, 7.796], [3.592, 7.9, 3.625], [2.725, 1.505, 8.0], [6.715, 1.323, 0.927], [5.114, 5.625, 4.336], [4.706, 8.052, 5.845], [0.023, 8.056, 10.086], [2.74, 10.157, 5.673], [6.114, 4.141, 8.599], [0.982, 2.129, 6.013], [0.544, 0.63, 4.31], [4.3, 5.336, 7.049], [7.086, 7.792, 4.303], [10.35, 4.095, 2.497], [1.602, 4.301, 7.627], [5.55, 2.463, 6.022], [9.549, 1.254, 2.208], [4.445, 2.203, 9.982], [1.41, 5.759, 0.746], [1.176, 9.506, 2.183], [5.56, 7.195, 8.686], [8.974, 0.573, 6.547], [9.648, 4.326, 9.178], [5.924, 4.067, 0.951], [3.708, 9.216, 8.113], [7.964, 5.113, 4.123], [5.413, 9.577, 9.997], [2.143, 6.792, 8.509], [9.934, 6.692, 7.904], [5.228, 2.412, 3.118], [9.83, 6.875, 3.101], [5.283, 10.232, 4.543], [9.034, 2.632, 4.578], [5.515, 7.309, 1.427], [6.565, 9.311, 6.897], [1.494, 2.902, 0.126], [3.024, 4.152, 2.345], [2.387, 6.212, 5.573], [8.745, 9.838, 8.697], [9.666, 5.021, 6.156], [3.327, 2.17, 4.58], [7.063, 6.126, 6.545], [3.142, 7.871, 0.441], [6.655, 1.337, 8.382], [2.626, 0.159, 10.322], [0.185, 1.801, 8.428]], "O": [[3.817, 5.086, 9.956], [2.558, 1.522, 2.22], [7.847, 3.143, 2.352], [9.043, 9.429, 3.547], [7.835, 3.377, 6.768], [3.953, 9.774, 2.047], [8.889, 2.253, 10.368], [7.682, 7.737, 10.093], [8.474, 5.519, 1.161], [8.603, 9.797, 0.89], [9.357, 7.631, 5.555]], "Si": [[2.768, 1.768, 9.766], [3.846, 9.245, 4.761], [4.146, 8.14, 1.962], [8.502, 3.991, 5.408], [10.293, 2.825, 9.715], [5.773, 5.704, 7.767], [3.501, 2.66, 2.914], [5.056, 1.595, 4.687], [3.667, 9.267, 9.831], [7.615, 0.108, 7.572], [6.061, 7.9, 10.278], [6.699, 6.119, 4.76], [2.467, 0.015, 1.648], [9.345, 2.751, 2.915], [5.783, 0.952, 9.894], [6.217, 8.942, 5.248], [8.4, 1.021, 0.995], [8.797, 6.51, 6.626], [6.448, 2.78, 7.407], [2.664, 5.682, 7.209], [10.05, 0.238, 7.913], [4.96, 3.881, 9.956], [10.364, 4.952, 7.78], [6.343, 2.715, 1.882], [10.309, 10.289, 2.945], [3.887, 6.707, 4.913], [0.734, 7.864, 8.522], [9.886, 1.445, 5.411], [1.979, 1.2, 5.006], [8.8, 7.928, 4.001], [1.473, 2.566, 7.517], [5.147, 8.469, 7.561], [2.68, 6.313, 10.103], [9.083, 5.397, 2.645], [2.534, 10.194, 7.396], [8.9, 8.815, 10.026], [1.548, 4.204, 1.466]]}}, "run_times": ["melt and quench on the learned potential PET-MAD-S 1.6 (with VASP's single points, to correct its pressure), 6 runs (100 to 101 atoms): 4,822 to 6,748 s each on 4 vCPUs (AMD EPYC).", "r²SCAN+rVV10 relaxation in VASP, 6 runs (100 to 101 atoms): 188 to 698 s each on 16 vCPUs (AMD EPYC, Intel Xeon).", "r²SCAN response to a field in VASP, 4 runs (100 to 101 atoms): 455 to 772 s each on 16 vCPUs (AMD EPYC, Intel Xeon).", "r²SCAN+rVV10 force constants in VASP, 4 runs (100 to 101 atoms): 372 to 515 s each on 16 vCPUs (AMD EPYC).", "r²SCAN+rVV10 elastic constants in VASP, 6 runs (100 to 101 atoms): 431 to 988 s each on 16 vCPUs (AMD EPYC, Intel Xeon).", "HSE06 levels in VASP, 4 runs (100 to 101 atoms): 69 to 110 s each on 16 vCPUs (AMD EPYC, Intel Xeon).", "r²SCAN optical spectrum in VASP, 4 runs (100 to 101 atoms): 325 to 506 s each on 16 vCPUs (AMD EPYC)."]}